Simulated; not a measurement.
{"formula": "Ca3GeN", "space_group": "Pm-3m", "property": "orbital make-up of the electronic states", "method": {"name": "r²SCAN, with Löwdin's projections of the states", "program": "our DFT code", "known_error": "In our tests on 61 crystals, our DFT code and VASP agreed within 0.05 eV on a centre and 1 point on a share nine times in ten, but another choice of orbitals often changes a share by 10 to 60% of itself, and typically moves a centre by 0.1 eV, or by 0.3 for an early metal's d and 0.7 for a metal's p."}, "notes": ["Our DFT code projects the states on free atoms' orbitals, made orthogonal by Löwdin's method, and our own script averages over energy, so counts and shares are approximate.", "A shell's centre is the mean energy of the middle 80% of its filled states, over all its element's atoms, and its marks are the means around their 10% and 90% points. Its count includes its share of the bonds, so a formally empty shell has one too.", "What a shell has below the lowest energy that is counted, as in the 2s bands of N, O and F, is left out, so its count can be short.", "Energies are from the Fermi level, and states are counted down to −12 eV, or −17 for Ge 4s. A shell may have gaps between its marks, so its centre is a mean and needn't be a level. Weight in a distant band can pull a mark far out, and the centre too.", "Densities of states are of both spins, and are converged to about 5%, except beside narrow peaks and in dips. Those at the Fermi level are averaged over about 0.1 eV, so beside a steep edge they take in its tail.", "The rest of the states lies in shells that aren't named, such as most elements' outer s, or in no orbital, as between the atoms. Most metals' empty p shells aren't projected on, so their neighbours' counts and shares take in part of that weight.", "The empty d shell of Ca is projected on for the shares, and not for the counts.", "The d shell of Ca is wide enough to take in part of the neighbours' states, so its weight at the Fermi level can be too high."], "caution": "The crystal's structure or ground state is in some doubt; see the notes after the results.", "values": {"filled_shells": {"Ge 4s": {"electrons_per_atom": 1.7, "centre_eV": -7.24, "lower_mark_eV": -7.6, "upper_mark_eV": -6.4}, "Ge 4p": {"electrons_per_atom": 4.0, "centre_eV": -0.81, "lower_mark_eV": -2.1, "upper_mark_eV": -0.2}, "N 2p": {"electrons_per_atom": 4.9, "centre_eV": -1.39, "lower_mark_eV": -2.3, "upper_mark_eV": -0.7}}, "states_at_the_fermi_level_per_eV_per_atom": 0.59, "mean_states_per_eV_per_atom_in_ranges_from_the_fermi_level": {"−1.5 to 0 eV": 0.95, "−0.3 to 0 eV": 0.7, "0 to 0.3 eV": 0.47, "0 to 1.5 eV": 0.13}, "shares_at_the_fermi_level_percent": {"Ge 4p": 56, "Ca 3d": 32, "N 2p": 9, "the rest": 3}, "states_at_the_fermi_level_per_eV_per_atom_of_its_element": {"Ca 3d": 0.31, "Ge 4s": 0.007, "Ge 4p": 1.65, "N 2p": 0.26}}, "structure": {"cell": {"a": 4.792}, "sites": [["Ca", "3c", 0, 0.5, 0.5], ["Ge", "1a", 0, 0, 0], ["N", "1b", 0.5, 0.5, 0.5]], "relaxed_in": "r²SCAN", "starting_structure": "a measured one from the Crystallography Open Database"}, "ground_state": {"method": "r²SCAN", "program": "our DFT code", "energy_above_hull_meV_per_atom": 0, "magnetic_order": "ferromagnetic", "kind_of_order_is_decided_in_this_method": false}, "notes_on_the_results": {"notes": ["Within 1.5 eV of the Fermi level the density of states, per eV and atom and averaged over about 0.1 eV, is highest (2.11) at −0.85 eV. It stays above half of that from −1.03 to −0.68 eV. Unaveraged, it is under 0.002, as in a gap or a very light band, from about +1.13 to +1.43 eV.", "The remaining notes are on the crystal's structure and ground state.", "The magnetic order is undecided, since the lowest states are too close to rank with confidence. DFT often gives a metal weak moments that the real one lacks, so this one's may not be real."]}, "run_times": {"this_property": ["Our DFT code, r²SCAN single point with density of states, 2 runs (5 atoms, 8×8×8 k-mesh, 14×14×14 k-mesh for the density of states, spin-polarised): 14 to 16 s each on 4 vCPUs (AMD EPYC).", "Of these, the runs added for the analysis of the shells used 64 vCPU-seconds.", "Of these, the runs added for the analysis of the Fermi level used 56 vCPU-seconds."]}}